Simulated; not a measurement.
{"fragment": "SiH3OC(CF3)(CHC(CF3)(O))", "formula": "SiC5H4O2F6", "face": "Cu(111)", "about": "Part of a network of reactions for the thermal atomic layer deposition of Cu on itself. The slab was cut from the crystal at rev-vdW-DF2's lattice (a = 3.608 Å), and is 6.2 Å thick, with its lowest 50% of atoms held. In rev-vdW-DF2's tests of this slab with Cl, CO and an adatom, a finer k-mesh than the energies' moved an energy of adsorption by up to 0.02 eV (1.4%), a wider cell (where the site was the same) by 0.03 eV (2.2%), and more held layers by 0.04 eV (3.0%), where the percentages are of those energies' mean size.", "method": "Plane-wave PAW DFT. rev-vdW-DF2 made the structures and vibrations, from starts that learned potentials proposed, and r²SCAN+rVV10, optB88-vdW and RPBE are single points on those structures. optB88-vdW is close kin to rev-vdW-DF2, so their agreement shows little, and RPBE has no dispersion, so it binds large fragments too weakly. A star marks what is adsorbed. Each fragment is alone in its cell on a clean face, where a film that grows is crowded and rough. Energies are electronic, with no zero-point energy unless they say so. The slab is Cu100, with its lowest 50 atoms held, in a cell of 1.41 nm² by 25 Å, with a dipole correction. Its k-mesh is 2×2 shifted for structures and 3×3 shifted for energies, which are extrapolated from a Gaussian smearing of 0.2 eV. Each energy had a search for lower electronic states. rev-vdW-DF2's also tested for a magnet, and the other methods have spin only where it found one. Free molecules and solids were relaxed in rev-vdW-DF2 too, in cells and meshes of their own, and each method has one cutoff for them and the slab. Atoms count as bonded within 1.22 times the sum of their covalent radii plus 0.1 Å, and hollows of different stacking aren't told apart. Wavenumbers are with the slab held still, so by the reduced mass the stretch of a bond to one of its atoms is too low, by up to about half where that atom is much the lighter.", "search": "The learned potential PET-MAD relaxed 112 starts, which were made by bringing the free molecule down onto the face, and as that could put its centre on the slab, 72 more that were docked. It then tried 96 changes to the lowest. Another learned potential relaxed 144 more starts. DFT relaxed 4 of the proposed structures.", "known_errors": ["Against 9 binding energies of H, O and small molecules on Ru, Rh and Ir, derived from measurements, the mean absolute error was 0.33 eV (29% of the mean size) in rev-vdW-DF2, 0.49 (43%) in r²SCAN+rVV10, 0.33 (29%) in optB88-vdW and 0.29 (25%) in RPBE. In rev-vdW-DF2, all of them were too strong. RPBE's error is mostly that of NH₃ and two alkanes, which it binds too weakly or not at all. In rev-vdW-DF2, 7 differences between them of over 0.2 eV (0.61 on average) were 25% off, and 100% had the right sign. So rev-vdW-DF2 missed our pass mark (0.2 eV and 25%, with differences under 50% off and 85% right in sign). Trends between faces are barely tested. No measured case had a halogen, a precursor or a large ligand, or was on Mo or a compound.", "A random 75 early fragments were searched again, about three times as hard and from another seed. In rev-vdW-DF2 that found a state over 0.1 eV lower (3% of a mean formation energy) in 6 of them, by at most 0.8 eV. The larger ones among them had had about 50 to 65 starts on PET-MAD, where later ones have 112."], "first_starts_that_became_something_else_on_PET-MAD": {"cyclo[C(CF3)CHC(CF3)OSiH3O]*": 37, "cyclo[C(CF3)CHC(CF3)OSiHO]* + 2 H*": 25, "cyclo[C(CF3)CHC(CF3)OSiH2O]* + H*": 11}, "adsorption_energy_eV": {"reaction": "SiH3OC(CF3)(CHC(CF3)(O))(g) → SiH3OC(CF3)(CHC(CF3)(O))*", "rev-vdW-DF2": -0.78, "r²SCAN+rVV10": -1.49, "optB88-vdW": -0.95, "RPBE": 1.41, "range": "2.90 eV, 251% of their mean size (0.71 eV without RPBE)", "signs": "differ, but only by RPBE's"}, "formation_energy_eV": {"reaction": "2 H2O(g) + 5 CH4(g) + SiH4(g) + 6 HF(g) → SiH3OC(CF3)(CHC(CF3)(O))* + 15 H2(g)", "rev-vdW-DF2": 8.74, "r²SCAN+rVV10": 8.81, "optB88-vdW": 8.27, "RPBE": 12.72, "range": "4.45 eV, 46% of their mean size (0.54 eV without RPBE)", "signs": "agree"}, "desorption": {"about": "Whole, by detailed balance with an ideal gas, assuming that every collision sticks with no barrier, on 15 sites a nm². It may react sooner. The adsorbate's atoms vibrate harmonically on a rigid slab, with imaginary modes and those under 50 cm⁻¹ raised to that, which understates the entropy of what is loosely bound.", "°C": [200, 300, 400], "rev-vdW-DF2_zero_point_change_on_adsorbing_eV": -0.07, "free_energy_of_adsorption_at_10_Pa_eV": {"rev-vdW-DF2": [0.64, 0.94, 1.23], "r²SCAN+rVV10": [-0.07, 0.23, 0.52], "optB88-vdW": [0.47, 0.77, 1.07]}, "log10_rate_constant_per_s": {"rev-vdW-DF2": [10.5, 11.9, 12.9], "r²SCAN+rVV10": [2.9, 5.7, 7.5], "optB88-vdW": [8.7, 10.5, 11.6], "range": [7.6, 6.2, 5.4]}, "unbound_at_this_structure_or_too_weakly_bound_for_a_rate_in": ["RPBE"]}, "in_rev-vdW-DF2": {"bonded": "O to 2 Cu; C to 1 Cu (×2)", "bonds_to_the_slab_Å": {"O1–Cu(s)": [2.1, 2.17], "C2–Cu(s)": [2.33], "C5–Cu(s)": [2.05]}, "own_bonds_Å": {"O1–C2": 1.33, "C2–C3": 1.39, "C3–C5": 1.46, "C5–O6": 1.43, "O6–Si7": 1.7, "Si7–H8": 1.5, "Si7–H9": 1.49, "Si7–H10": 1.48, "C5–C11": 1.52, "C11–F12": 1.36, "C11–F13": 1.37, "C11–F14": 1.35, "C2–C15": 1.53, "C15–F16": 1.35, "C15–F17": 1.36, "C15–F18": 1.36}, "bader_charge_e": -1.02, "bader_charges_e": {"O1": -1.09, "C2": 0.59, "C3": -0.07, "C5": 0.35, "O6": -1.33, "Si7": 2.78, "C11": 1.7, "F12": -0.65, "F13": -0.62, "F14": -0.64, "C15": 1.73, "F16": -0.64, "F17": -0.65, "F18": -0.61}, "work_function_eV": {"clean": 5.04, "with_it": 5.02}, "d_band_centre_of_the_bonded_atoms_when_clean_eV": -2.45, "largest_move_of_a_slab_atom_Å": 0.13, "wavenumbers_cm-1": "33 38 43 47 68 73 82 84 96 118 134 165 186 212 225 255 269 299 317 340 399 430 463 506 530 546 588 610 652 659 667 693 727 777 823 852 884 913 928 966 1020 1038 1052 1090 1094 1153 1170 1215 1314 1470 2112 2182 2213 3086", "poses_and_their_eV_above_it_on_the_structures_mesh": [["O to 2 Cu; C to 1 Cu (×2)", 0.0], ["no bond to the slab", 0.09], ["O to 1 Cu; C to 1 Cu (×2); Si to 2 Cu; H to 1 Cu (×2)", 0.11]], "structure_Å": "O1 0.00 0.00 1.71; C2 -0.01 -1.23 2.22; C3 -1.13 -2.04 2.35; H4 -0.97 -3.02 2.81; C5 -2.52 -1.69 2.06; O6 -2.87 -0.30 2.09; Si7 -2.56 0.85 3.30; H8 -2.20 2.08 2.54; H9 -3.83 1.07 4.05; H10 -1.47 0.38 4.19; C11 -3.48 -2.44 2.97; F12 -4.79 -2.21 2.67; F13 -3.33 -2.04 4.27; F14 -3.28 -3.78 2.94; C15 1.19 -1.59 3.10; F16 1.34 -2.92 3.27; F17 2.36 -1.09 2.63; F18 1.02 -1.04 4.34; Cu(s) -1.17 0.21 -0.02; Cu(s) 1.39 0.16 0.05; Cu(s) 0.10 -2.19 0.09; Cu(s) -2.53 -2.18 0.07"}, "run_times": ["a search for a fragment's poses with the learned potential PET-MAD (118 atoms): 3,020 s on 16 vCPUs (Intel Xeon).", "relaxations with a learned potential, and not DFT (118 atoms): 52 s on one shared H100.", "rev-vdW-DF2 relaxation of a slab, 5 runs (100 to 118 atoms): 52 to 1,188 s each on 16 vCPUs (AMD EPYC, Intel Xeon).", "rev-vdW-DF2 single point on a slab, with a search for lower electronic states, 3 runs (100 to 118 atoms): 39 to 812 s each on 16 vCPUs (AMD EPYC, Intel Xeon).", "r²SCAN+rVV10 single point on a slab, with a search for lower electronic states, 2 runs (100 to 118 atoms): 264 to 474 s each on 16 vCPUs (AMD EPYC).", "optB88-vdW single point on a slab, with a search for lower electronic states, 2 runs (100 to 118 atoms): 125 to 194 s each on 16 vCPUs (AMD EPYC, Intel Xeon).", "RPBE single point on a slab, with a search for lower electronic states, 2 runs (100 to 118 atoms): 96 to 118 s each on 16 vCPUs (AMD EPYC, Intel Xeon).", "a run of the DFT code that needed more memory (118 atoms): 825 s on 16 vCPUs (AMD EPYC).", "rev-vdW-DF2 single point on a slab, with a search for lower electronic states (118 atoms): 954 s on 32 vCPUs (Intel Xeon).", "rev-vdW-DF2 force constants of an adsorbate by finite differences in the DFT code, 3 runs (118 atoms): 2,231 to 3,946 s each on 16 vCPUs (Intel Xeon)."]}